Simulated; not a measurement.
{"formula": "Y4Al2O9", "space_group": "P2_1/c", "property": "point defect", "of": {"defect": "Mg on Al's site", "site": ["Al", "4e", 0.3459, 0.6777, 0.886]}, "method": {"name": "DD-RSH-CAM supercell at one k-point, with the atoms held where r²SCAN left them after a search in PBEsol, and corrected for its size", "program": "VASP 6.6.1, with our DFT code for the band gap and the permittivities, and pydefect 0.10.1 for the correction", "known_error": "Four deep acceptors' levels were 0.4 to 1.2 eV deeper than measured."}, "notes": ["VASP then ran DD-RSH-CAM on four of the defect's structures and on the perfect cell, with the atoms held. Those are the states that were stable in r²SCAN or might become so, and the hybrid hasn't tested any other charge. The valence-band top is the perfect cell's highest level, moved by r²SCAN's step from its k-point to the true top, and the gap of 7.7 eV is DD-RSH-CAM's by our DFT code. DD-RSH-CAM's share of exact exchange falls from 100% at short range to 29% at long range, which is the inverse of the crystal's electronic permittivity, and is half way between at 0.3 Å.", "This Mg has no valence electron left to give once the defect's charge is −1, so at +1 the further holes are on the host's atoms. Only the nearest neighbours are listed, so longer bonds may be left out.", "In our tests on nine oxides of Zn, Cd or main-group metals, DD-RSH-CAM's gap was always wider than the measured one, by 0.7 eV on average. So this gap may be too wide, and levels may lie nearer one edge or both than is given.", "The remaining notes are on the crystal's structure and ground state.", "The gap in r²SCAN is typically 20 to 30% too narrow, by our tests."], "caution": "Some of these results are doubtful; see the notes after them.", "values": {"host_band_gap_eV": 7.7, "stable_charges": [1, -1], "transition_levels": [{"charges": "+1/-1", "above_valence_band_eV": 2.3, "below_conduction_band_eV": 5.4}]}, "structure": {"cell": {"a": 7.373, "b": 10.47, "c": 11.136, "beta": 108.53}, "sites": [["Y", "4e", 0.0232, 0.0956, 0.3064], ["Y", "4e", 0.1624, 0.621, 0.5845], ["Y", "4e", 0.3394, 0.1272, 0.9382], ["Y", "4e", 0.476, 0.6098, 0.2146], ["Al", "4e", 0.217, 0.1798, 0.6277], ["Al", "4e", 0.3459, 0.6777, 0.886], ["O", "4e", 0.0738, 0.2349, 0.4807], ["O", "4e", 0.0777, 0.506, 0.3932], ["O", "4e", 0.2115, 0.0171, 0.653], ["O", "4e", 0.2107, 0.7366, 0.2526], ["O", "4e", 0.2309, 0.2387, 0.2687], ["O", "4e", 0.304, 0.5185, 0.8389], ["O", "4e", 0.3628, 0.731, 0.0378], ["O", "4e", 0.4334, 0.2391, 0.6163], ["O", "4e", 0.436, 0.5074, 0.608]], "relaxed_in": "r²SCAN", "starting_structure": "a measured one from the Crystallography Open Database"}, "ground_state": {"method": "r²SCAN", "program": "our DFT code", "energy_above_hull_meV_per_atom": 20, "magnetic_order": "none"}, "notes_on_the_results": {"notes": ["Charges from +3 to −1 were calculated, in a supercell of 120 atoms whose images lie 11.2 Å apart. There, at one mean-value k-point, away from Γ, VASP relaxed 17 defect structures with PBEsol, and then, with r²SCAN, the best at each charge that the defect held. A relaxation stops, often at its first step in the second functional, once it is predicted to gain under 4 meV more in the first or 8 meV in the second, and that gain is counted. One that runs out of steps may have up to 50 meV left. The size correction (after Kumagai and Oba) uses a static permittivity of 11.9 to 15.7 by axis. Of two sites it is on the one that is lowest at a charge of −1, by 0.15 eV in PBEsol. Its other charges were started only there, and on another site its levels may differ.", "As the Fermi level rises through the gap, the defect's charge goes from +1 to −1. (+1/−1) lies 2.30 eV above the valence-band top and 5.40 eV below the conduction-band bottom. It takes more than one electron at once (negative U), and there the charge 0 lies 0.12 eV higher.", "Counting from the valence-band top, the study from r²SCAN's energies, in HSE06's gap of 6.0 eV, has (+1/0) unsettled at 0.68 eV; (0/−1) at 1.53 eV. That puts (0/−1) 4.51 eV below HSE06's conduction-band bottom. That study's energy at a charge of 0 isn't plain r²SCAN's, whose self-interaction tends to spread a carrier. The trapped hole's energy is taken from its orbital, as calculated in the same structure without that carrier.", "At a charge of −1, it has 4 O at 1.90 Å, where Al had 4 O at 1.75 Å. At a charge of +1, it has 4 O at 1.83 to 1.93 Å, where Al had 4 O at 1.75 Å, and lies 0.4 Å off the site, and one O atom has moved 1.5 Å off its site, and two O have formed a bond of 1.55 Å.", "At a charge of +1, DD-RSH-CAM leaves a force of 1.4 eV/Å, net of any in the perfect cell, on an atom, so that state might gain up to some tenths of an eV by relaxing. With self-interaction taken out, the study in r²SCAN traps a hole 1.53 eV from the valence-band top, at a charge of 0. Methods can differ by half an eV or more on such a carrier, even on one structure."]}, "run_times": {"this_property": ["Our DFT code, r²SCAN DFPT permittivity and Born charges with their ground state (60 atoms, 12 k-points, further k-points of its own for the field's response): 46 s on 16 vCPUs (AMD EPYC).", "Our DFT code, RPA@r²SCAN dielectric matrix at one q-point with its ground state (60 atoms, 2 k-points, 3,400 empty bands, 100 eV screening cutoff): 6.1 min on 16 vCPUs (AMD EPYC).", "Our DFT code, DD-RSH-CAM single point (60 atoms, 6 k-points): 2.9 min on 32 vCPUs (AMD EPYC).", "Our DFT code, DD-RSH-CAM's screened stand-in single point with band energies (60 atoms, 6 k-points, bands at 1 k-point): 3.2 min on 32 vCPUs (AMD EPYC).", "Our DFT code, r²SCAN single point (60 atoms, 12 k-points): 19 s on 4 vCPUs (AMD EPYC 9R45).", "Our DFT code, HSE06 single point with band energies (60 atoms, 6 k-points, bands at 1 k-point): 3.1 min on 32 vCPUs (AMD EPYC).", "Our DFT code, r²SCAN single point with band energies (60 atoms, 24 k-points, bands at 4 k-points): 19 s on 16 vCPUs (AMD EPYC).", "Our DFT code, r²SCAN DFPT Γ-point phonons, permittivity and Born charges with their ground state (60 atoms, 12 k-points, further k-points of its own for the field's response): 4.7 min on 16 vCPUs (AMD EPYC).", "pydefect, finite-size charge corrections, 28 runs: 2 to 5 s each on 4 vCPUs, summing to 71 s.", "Its runs, timed or not, include those on the perfect crystal, and the semilocal search for the defect's structures."]}}